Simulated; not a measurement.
{"formula": "SrLaFeRuO6", "space_group": "Pc", "property": "magnetic ordering temperature, exchange couplings and magnons", "method": {"name": "r²SCAN+U (U = 2.5 eV on Fe) fit to collinear orders' energies, with a classical Monte Carlo", "program": "The DFT code and UppASD 6.0.2", "known_error": "On oxides and fluorides with a U it was mostly too low, and came within a quarter of the measured ordering temperature for 7 of 9 in our first test but only 1 of 11 in a second, where it gave 0.1 to 2 times the measured one, and it was far too high for a ferromagnetic iodide."}, "notes": ["The couplings are from the energies of collinear orders, with the relaxed crystal held. 41 runs were made, in cells of up to 40 atoms. The k-meshes have 36 to 72 points.", "The magnons are from linear spin-wave theory without anisotropy.", "The Curie–Weiss temperature is much rougher than an ordering temperature, and can have the wrong sign where couplings compete.", "A coupling's neighbours are the number of such pairs that an atom of its first site has, on average.", "With a U the couplings and magnons may still be too strong. Classical spins order too low, which can hide that in the temperature.", "The remaining notes are on the crystal's structure and ground state.", "r²SCAN+U can choose the wrong magnetic order, or give one to a crystal that really has none."], "caution": "Some of these results are doubtful; see the notes after them.", "structure": {"cell": {"a": 5.558, "b": 5.549, "c": 9.713, "beta": 125.36}, "sites": [["Sr", "2a", 0, 0.2252, 0], ["La", "2a", 0.4952, 0.2844, 0.5031], ["Fe", "2a", 0.7474, 0.244, 0.2502], ["Ru", "2a", 0.2458, 0.2495, 0.7506], ["O", "2a", 0.001, 0.4752, 0.7826], ["O", "2a", 0.0768, 0.0311, 0.2863], ["O", "2a", 0.4352, 0.477, 0.2214], ["O", "2a", 0.4986, 0.0376, 0.7125], ["O", "2a", 0.5541, 0.262, 1.002], ["O", "2a", 0.927, 0.2425, 0.4993]], "relaxed_in": "r²SCAN+U (U = 2.5 eV on Fe)", "starting_structure": "a calculated one from the Materials Project"}, "values": {"neel_temperature_K": 154, "mean_field_temperature_K": 215, "curie_weiss_temperature_K": -11, "model_keeps_the_order": true, "magnon_bandwidth_meV": 68, "fastest_magnon_speed_km_per_s": 8.7, "slowest_magnon_speed_km_per_s": 6.7, "mean_spins_with_what_they_induce_μB": {"Fe": 5.0, "Ru": 2.0}, "chief_couplings": [{"pair": "Fe–Ru", "distance_Å": 3.89, "neighbours": 1, "spins": "opposed", "J_meV": -10.5}, {"pair": "Fe–Ru", "distance_Å": 3.91, "neighbours": 1, "spins": "opposed", "J_meV": -1.7}, {"pair": "Fe–Ru", "distance_Å": 3.96, "neighbours": 2, "spins": "parallel", "J_meV": 12.1}, {"pair": "Fe–Ru", "distance_Å": 3.96, "neighbours": 2, "spins": "parallel", "J_meV": 4.3}, {"pair": "Fe–Fe", "distance_Å": 5.53, "neighbours": 2, "spins": "opposed", "J_meV": 1.3}, {"pair": "Fe–Fe", "distance_Å": 5.56, "neighbours": 2, "spins": "parallel", "J_meV": -3.6}, {"pair": "Fe–Fe", "distance_Å": 5.6, "neighbours": 2, "spins": "parallel", "J_meV": 0.9}, {"pair": "Fe–Fe", "distance_Å": 7.85, "neighbours": 2, "spins": "opposed", "J_meV": -9.7}, {"pair": "Ru–Ru", "distance_Å": 5.56, "neighbours": 2, "spins": "opposed", "J_meV": -4.8}, {"pair": "Ru–Ru", "distance_Å": 5.56, "neighbours": 4, "spins": "half opposed", "J_meV": 2.5}, {"pair": "Ru–Ru", "distance_Å": 5.59, "neighbours": 4, "spins": "half opposed", "J_meV": 3.9}]}, "ground_state": {"method": "r²SCAN+U", "program": "dft", "energy_above_hull_meV_per_atom": 8, "magnetic_order": "antiferromagnetic"}, "notes_on_the_results": {"notes": ["Some of its fitted couplings may be false, so none of these values can be relied on.", "They are fitted to E = −Σ J e·e over pairs of unit vectors, so a positive J favours parallel spins. There are 24 couplings, out to 7.9 Å, which take in those of longer bonds. Of the couplings, 9 are too small to tell from none, and taken as none. The fit has no separate term for 4 bonds within that reach. The fit misses the energies by 1.1 meV per spin, where those energies span 58 meV per spin. So large a misfit could hide weak couplings that matter, so the results are rough.", "All of one atom's couplings add up to: Fe +56.4, Ru +55.0 meV. In such a sum each counts as positive where it favours this order. In the model, parallel spins lie 19 meV per spin above this order, with the structure held.", "In the model this order is stable against every small turn, so no spiral, canting or other order lies lower.", "The fit has strong couplings of opposite signs at about 5.6 Å. They may stand in for a longer bond that it lacks, in which case its ordering temperature and magnons may be far off.", "With the same couplings, quantum spins that all had one S would have mean-field and Curie–Weiss temperatures (S + 1)/S times as large as these classical ones. But the model's moments differ in size, and if the real spins do too, no such factor holds.", "The remaining notes are on the crystal's structure and ground state.", "Against the structure on which the magnetic orders were first compared, the lowest one's relaxation shifts atoms by up to 0.05 Å.", "The crystal has moments on Ru, which has no U, and in our tests on such compounds the gap in r²SCAN+U was typically a third of HSE06's.", "The ground state leaves out spin–orbit coupling, which is strong on Ru, and can change or remove the moments, and with them the order and any gap."]}, "run_times": {"this_property": ["r²SCAN+U single point, 41 runs (spin-polarised): from 16 s (20 atoms, 72 k-points) to 1.9 min (40 atoms, 48 k-points) on 16 vCPUs, summing to 40 min.", "UppASD, classical Heisenberg Monte Carlo temperature scan with the model's ground state and spin waves (8 spins and 60 couplings per cell, supercells of some thousands of spins): 14 s on 16 vCPUs (Intel Xeon).", "Together these used 11 vCPU-hours."]}}